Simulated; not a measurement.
{"material": "amorphous Al₇₅Mg₁₉La₆ oxide", "nominal_atomic_percent": {"Al": 31.19, "La": 2.49, "Mg": 7.9, "O": 58.42}, "how_its_cells_were_made": "The learned potential PET-MAD-S 1.6 cooled 6 melts of about 101 atoms (starting temperature 3100 to 3400 K) at 67 to 75 K/ps, with its pressure corrected to DFT's, to 45% of their starting temperature, and then to 300 K in a few ps. VASP, in r²SCAN+rVV10 without spin, then relaxed each glass's atoms and volume at 0 K. Springs kept the hot anions from pairing. So fast a quench leaves more disorder than a real glass has, and the composition may really crystallise or unmix.", "cell": "Number 4 of 6. One cell's values scatter about the glass's.", "atoms_in_the_cell": {"Al": 32, "La": 2, "Mg": 8, "O": 59}, "structure": {"method": "A learned potential's quench, last relaxed in r²SCAN+rVV10 by our DFT code.", "cubic_cell_side_angstrom": 10.491, "positions_angstrom": {"Al": [[1.84, 10.23, 4.38], [4.52, 10.44, 4.79], [9.54, 0.62, 5.61], [8.61, 3.4, 5.37], [3.42, 1.33, 2.51], [7.28, 9.37, 3.06], [8.94, 7.87, 6.97], [2.8, 7.92, 10.08], [0.56, 6.04, 10.13], [6.59, 8.71, 0.04], [2.02, 4.42, 7.01], [1.48, 9.74, 1.36], [9.72, 8.76, 9.76], [8.53, 6.17, 2.99], [4.09, 2.94, 5.15], [4.19, 3.0, 8.51], [3.02, 8.0, 3.16], [6.53, 1.64, 1.83], [1.11, 5.53, 2.64], [8.21, 5.96, 10.44], [6.39, 2.05, 6.69], [6.8, 3.24, 9.63], [4.28, 6.64, 7.66], [9.5, 4.79, 7.96], [7.2, 10.06, 5.75], [5.63, 6.97, 2.32], [1.12, 2.76, 4.49], [7.08, 5.4, 7.13], [8.48, 3.36, 1.62], [5.28, 5.76, 9.98], [6.53, 4.43, 4.11], [4.07, 0.28, 10.35]], "La": [[1.46, 2.87, 0.21], [1.59, 8.5, 6.86]], "Mg": [[4.29, 10.07, 7.72], [10.15, 8.43, 3.94], [3.8, 4.65, 2.26], [7.32, 0.24, 8.74], [5.91, 7.69, 5.4], [3.78, 5.9, 4.8], [10.37, 5.69, 5.01], [9.59, 0.47, 1.78]], "O": [[10.31, 6.56, 3.14], [6.15, 8.57, 1.75], [0.11, 9.87, 0.29], [6.94, 2.86, 5.21], [3.09, 9.46, 9.35], [7.38, 8.5, 6.52], [5.6, 9.89, 9.64], [2.49, 8.24, 1.35], [6.66, 2.05, 8.42], [7.64, 0.32, 2.13], [2.66, 6.12, 3.18], [3.14, 10.27, 5.9], [2.4, 3.29, 5.65], [4.94, 1.07, 1.38], [5.16, 3.9, 9.79], [7.46, 2.37, 0.46], [1.38, 5.24, 0.95], [4.49, 8.12, 6.82], [6.06, 9.52, 4.4], [4.82, 2.99, 6.79], [1.91, 1.44, 3.72], [8.3, 7.95, 3.16], [5.68, 5.7, 8.12], [6.75, 5.86, 3.01], [7.05, 3.15, 2.72], [2.6, 3.77, 8.52], [0.54, 10.29, 5.67], [2.55, 0.59, 0.99], [9.96, 2.29, 5.16], [8.09, 9.38, 9.94], [10.48, 4.58, 9.36], [8.2, 0.73, 6.8], [3.01, 3.0, 1.85], [3.89, 1.39, 9.0], [4.78, 5.91, 1.21], [9.95, 2.41, 1.53], [6.31, 5.71, 5.59], [8.67, 5.12, 1.45], [0.32, 4.78, 6.72], [8.54, 6.32, 7.68], [9.58, 7.06, 10.37], [4.5, 1.6, 4.09], [3.02, 5.87, 6.64], [9.93, 8.84, 8.03], [6.73, 6.9, 10.3], [5.7, 0.41, 6.39], [7.85, 4.6, 9.4], [8.53, 10.17, 4.51], [4.64, 7.4, 3.76], [1.84, 8.32, 4.46], [3.43, 9.9, 3.32], [8.6, 4.84, 4.36], [3.96, 6.8, 9.4], [0.54, 9.91, 2.85], [4.66, 4.27, 4.1], [8.25, 3.95, 7.0], [0.76, 4.27, 3.77], [10.09, 7.49, 5.73], [1.4, 7.28, 9.26]]}}, "density": {"method": "The volume that VASP's r²SCAN+rVV10 gave after the learned potential's quench.", "known_error": "It was 4% from the measured density (root mean square) in 45 oxide glasses and dense films.", "g_per_cm3": 3.28}, "thermal_conductivity": {"method": "Calculated by the harmonic theory of Allen and Feldman, in r²SCAN+rVV10 without spin, by our plane-wave PAW DFT code. That relaxed the cell's atoms again at its volume, to 0.003 eV/Å, and found its force constants by perturbation theory, at 500 eV and Γ. They were interpolated to 4×4×4 wavevectors, with the long-ranged forces of the Born charges. A mode's diffusivity sums its couplings to the others by the heat flux, and we gave that sum's delta function a Gaussian's standard deviation of 1.4 meV, which is four spacings of the lower half of the modes. The modes have Bose–Einstein statistics, and the structure is frozen at every temperature. Anharmonicity, the long free paths of sound waves, any electrons' heat and a film's interfaces are left out.", "known_error": "It usually reads low, and it failed its check on films. For about 55 bulk oxide glasses at room temperature, it gave a median 0.8 of the measured value, and 0.65 to 1.1 for eight in ten. About a quarter of those were measured as diffusivities, which we multiplied by our own heat capacities. For 19 oxide and nitride films the median was 0.8 too, but that range was 0.5 to 1.6, and it predicted the changes between one laboratory's films no better than assuming none. In–Zn and In–Ga–Zn oxides read 0.45 to 0.75, and no oxide of Hf or Zr could be checked. Other temperatures are nearly unchecked, and the cold values can be much lower still, as Si₃N₄'s was at 100 K.", "at_300_k_w_per_m_k": 1.38, "along_x_y_and_z_at_300_k_w_per_m_k": [1.43, 1.41, 1.29], "by_temperature_w_per_m_k": {"100 K": 0.548, "150 K": 0.858, "200 K": 1.09, "250 K": 1.26, "300 K": 1.38, "400 K": 1.53, "500 K": 1.62, "600 K": 1.67}}, "dielectric_response": {"method": "Perturbation theory in r²SCAN+rVV10 by our DFT code, on a shifted 2×2×2 mesh, with the ions' part from the harmonic modes at Γ. One soft mode can dominate that part in a cell.", "known_error": "These weren't themselves checked against measurements. In 356 oxide cells both constants were a median 2% above those of a method in VASP, whose static constant erred by about 25% against measured oxides. That one was 1.6 to 1.8 times too high for five of nine films with much La or Zr, and only 0.4 to 0.6 of the four highest measured constants, those of Nb₂O₅, SrTa₂O₆, LaLuO₃ and a bismuth borate.", "electronic_dielectric_constant": 2.85, "static_dielectric_constant": 9.32, "mean_born_charges_e": {"Al": 2.69, "La": 3.83, "Mg": 2.03, "O": -1.86}}, "run_times": ["r²SCAN+rVV10 relaxation, perturbation theory with a field and Allen–Feldman sums in our DFT code (101 atoms): 343 s on 16 vCPUs (AMD EPYC)."]}